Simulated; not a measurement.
{"formula": "InCrS3", "space_group": "P2_1/m", "property": "one free layer's structure and bands, and the energy to peel it off the crystal", "method": {"name": "r²SCAN+rVV10, with HSE06 for the gap that is marked so", "program": "dft", "known_error": "Layers with moments or a Hubbard U are all but untested against measurement, and in our tests of r²SCAN+rVV10 on others its exfoliation energies lay within the wide scatter of measurements for three crystals and 35% under the one measurement for a fourth, the gaps of 11 monolayers were on average a fifth narrower than tunnelling spectra give on a substrate (which itself narrows them), and the ionisation energies of three dichalcogenides were within 0.15 eV of the usual values on a substrate, so that with the narrow gaps their affinities came out 0.4 to 0.6 eV too large, while wide-gap BN's ionisation energy was 1.5 eV too small. Those tests were all without HSE06."}, "notes": ["The gap is called direct or indirect in the zone of the layer's magnetic cell.", "Here k is in the reciprocal vectors of the layer's cell.", "The layer's values leave out spin–orbit coupling.", "The free layer keeps the order of spins that it has within the crystal, and no other was tried.", "The shortest contact between the crystal's layers is S–S.", "The layer was relaxed with about 14 Å of vacuum between its images, keeping its symmetry, and wasn't tested for distortions or unstable vibrations. Its cell is converged to about 0.3% by its stress, with any steps made between relaxations in fixed cells.", "The space group and the ground state are the bulk crystal's, as are the sizes of the errors in the later notes, though their warnings about the method hold for the layer too.", "The remaining notes are on the crystal's structure and ground state.", "Without a U, the gap in r²SCAN+rVV10 of a compound with moments on an open d shell can be several times too narrow.", "r²SCAN+rVV10 can choose the wrong magnetic order, or give one to a crystal that really has none."], "caution": "Some of these results are doubtful; see the notes after them.", "values": {"exfoliation_energy_meV_per_Å2": 20.4, "exfoliation_energy_meV_per_atom": 48, "layer_band_gap_eV": 1.52, "layer_gap_is_direct": false, "layer_least_direct_gap_eV": 1.75, "layer_valence_top_at": "Γ", "layer_conduction_bottom_at": "a point near k = (0.27, 0.5)", "layer_band_gap_hse06_eV": 2.18, "layer_ionisation_energy_eV": 6.7, "layer_electron_affinity_eV": 5.18, "layer_magnetic_order": "antiferromagnetic", "layer_thickness_between_outermost_nuclei_Å": 5.81, "layer_strain_when_freed_percent": {"least": -0.9, "greatest": -0.1}, "layer_spacing_in_the_crystal_Å": 8.59, "shortest_contact_between_layers_Å": 3.65}, "structure": {"free_layer": {"layer_group_in_its_standard_setting": "p2_1/m11", "cell": {"a": 3.625, "b": 12.773, "gamma": 90.0}, "columns": ["element", "x", "y", "height_Å", "moment_within_its_sphere_μB"], "atoms": [["In", 0.25, 0.4582, -1.929, 0.0], ["In", 0.25, 0.9582, -1.929, 0.0], ["In", 0.75, 0.0418, 1.929, 0.0], ["In", 0.75, 0.5418, 1.929, 0.0], ["Cr", 0.75, 0.2106, -1.433, 2.75], ["Cr", 0.75, 0.7106, -1.433, -2.75], ["Cr", 0.25, 0.2894, 1.433, -2.75], ["Cr", 0.25, 0.7894, 1.433, 2.75], ["S", 0.75, 0.0632, -2.906, -0.04], ["S", 0.75, 0.5632, -2.906, 0.04], ["S", 0.25, 0.2775, -2.751, -0.08], ["S", 0.25, 0.7775, -2.751, 0.08], ["S", 0.25, 0.1335, -0.018, -0.01], ["S", 0.25, 0.6335, -0.018, 0.01], ["S", 0.75, 0.3665, 0.018, 0.01], ["S", 0.75, 0.8665, 0.018, -0.01], ["S", 0.75, 0.2225, 2.751, 0.08], ["S", 0.75, 0.7225, 2.751, -0.08], ["S", 0.25, 0.4368, 2.906, 0.04], ["S", 0.25, 0.9368, 2.906, -0.04]], "relaxed_in": "r²SCAN+rVV10"}, "bulk_crystal": {"cell": {"a": 6.442, "b": 3.627, "c": 8.591, "beta": 90.7}, "sites": [["In", "2e", 0.0959, 0.25, 0.2317], ["Cr", "2e", 0.4165, 0.25, 0.8382], ["S", "2e", 0.1208, 0.25, 0.6659], ["S", "2e", 0.4585, 0.25, 0.3177], ["S", "2e", 0.7327, 0.25, -0.0015]], "relaxed_in": "r²SCAN+rVV10", "starting_structure": "a calculated one from the Alexandria database"}}, "ground_state": {"method": "r²SCAN+rVV10", "program": "dft", "energy_above_hull_meV_per_atom": 71, "magnetic_order": "antiferromagnetic"}, "notes_on_the_results": {"notes": ["Where the edges lie is less sure than the gap, since other valleys may come close.", "In HSE06, by the DFT code, at the same positions and without spin–orbit coupling, the layer's gap is 2.18 eV. The crystal's gap in HSE06 is 1.64 eV.", "The cell given is the layer's magnetic one, with 2 times the area of its chemical cell.", "The remaining notes are on the crystal's structure and ground state.", "The crystal's relaxation moved far from the starting structure."]}, "run_times": {"this_property": ["r²SCAN+rVV10 single point, 12 runs (20 atoms, spin-polarised): from 7 s (56 k-points) to 15 s (14 k-points, cell with vacuum) on 16 vCPUs (AMD EPYC), summing to 2.0 min.", "r²SCAN+rVV10 relaxation in a fixed cell, 4 runs (20 atoms, 14 k-points, spin-polarised, cell with vacuum, 5 steps): 12 to 18 s each on 16 vCPUs (AMD EPYC), summing to 59 s.", "r²SCAN+rVV10 single point with band energies, 3 runs (20 atoms, 14 k-points, spin-polarised, cell with vacuum): from 15 s (bands at 17 k-points) to 27 s (bands at 38 k-points) on 16 vCPUs (AMD EPYC), summing to 64 s.", "HSE06 single point with band energies (20 atoms, 10 k-points, bands at 2 k-points, spin-polarised, cell with vacuum): 55 s on 32 vCPUs (Intel Xeon).", "HSE06 single point with band energies (20 atoms, 18 k-points, bands at 6 k-points, spin-polarised): 48 s on 16 vCPUs (AMD EPYC).", "Together these used 1.8 vCPU-hours."]}}